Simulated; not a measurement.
{"formula": "Cs4LaAc3Te8", "space_group": "R-3m", "property": "orbital make-up of the electronic states", "method": {"name": "r²SCAN+rVV10, with Löwdin's projections of the states", "program": "our DFT code", "known_error": "In our tests on 61 crystals, our DFT code and VASP agreed within 0.05 eV on a centre and 1 point on a share nine times in ten, but another choice of orbitals often changes a share by 10 to 60% of itself, and typically moves a centre by 0.1 eV, or by 0.3 for an early metal's d and 0.7 for a metal's p."}, "notes": ["Our DFT code projects the states on free atoms' orbitals, made orthogonal by Löwdin's method, and our own script averages over energy, so counts and shares are approximate.", "A shell's centre is the mean energy of the middle 80% of its filled states, over all its element's atoms, and its marks are the means around their 10% and 90% points. Its count includes its share of the bonds, so a formally empty shell has one too.", "Energies are from the valence-band top, and states are counted down to −12 eV, or −17 for Cs 5p, La 5d, Ac 6d, Te 5s and Te 5p. A shell may have gaps between its marks, so its centre is a mean and needn't be a level. Weight in a distant band can pull a mark far out, and the centre too.", "The shares of the highest filled and the lowest empty state are means over any states that are degenerate with them. Those within 0.3 eV can differ, since a flatter band nearby can outweigh that state.", "The rest of the states lies in shells that aren't named, such as most elements' outer s, or in no orbital, as between the atoms. Most metals' empty p shells aren't projected on, so their neighbours' counts and shares take in part of that weight.", "The empty d shell of Cs isn't projected on, so the other atoms' shares take in part of that weight.", "The d shells of La and Ac are wide enough to take in part of the neighbours' states, so their weight in the filled states can be too high.", "The f shell of La is empty in the free atom, so its count is mixed in from other states, and its weight in the filled states depends much on the projection.", "The f shell of Ac is empty in the free atom, so its count is mixed in from other states, and its weight in the filled states depends much on the projection.", "These states are calculated without spin–orbit coupling, which would split Cs 5p and Te 5p.", "The remaining notes are on the crystal's structure and ground state.", "The gap in r²SCAN+rVV10 is typically 20 to 30% too narrow, by our tests.", "With spin–orbit coupling a gap in r²SCAN+rVV10 is usually too narrow, so it needn't be nearer the real one than the gap without."], "structure": {"cell": {"a": 9.668, "c": 26.632}, "sites": [["Cs", "3a", 0, 0, 0], ["Cs", "9e", 0.5, 0, 0], ["La", "3b", 0, 0, 0.5], ["Ac", "9d", 0.5, 0, 0.5], ["Te", "6c", 0, 0, 0.2354], ["Te", "18h", 0.1634, 0.8366, 0.5674]], "relaxed_in": "r²SCAN+rVV10", "starting_structure": "a calculated one from the Alexandria database"}, "values": {"filled_shells": {"Cs 5p": {"electrons_per_atom": 6.0, "centre_eV": -8.08, "lower_mark_eV": -8.4, "upper_mark_eV": -7.9}, "La 5d": {"electrons_per_atom": 1.7, "centre_eV": null, "lower_mark_eV": null, "upper_mark_eV": -0.8}, "La 4f": {"electrons_per_atom": 0.2, "centre_eV": -0.55, "lower_mark_eV": -2.4, "upper_mark_eV": -0.2}, "Ac 6d": {"electrons_per_atom": 1.8, "centre_eV": null, "lower_mark_eV": null, "upper_mark_eV": -0.8}, "Ac 5f": {"electrons_per_atom": 0.4, "centre_eV": -1.82, "lower_mark_eV": -9.3, "upper_mark_eV": -0.2}, "Te 5s": {"electrons_per_atom": 1.7, "centre_eV": -9.53, "lower_mark_eV": -9.8, "upper_mark_eV": -8.7}, "Te 5p": {"electrons_per_atom": 4.8, "centre_eV": -1.02, "lower_mark_eV": -1.9, "upper_mark_eV": -0.3}}, "shares_within_0.3_eV_of_the_valence_band_top_percent": {"Te 5p": 88, "Ac 5f": 5, "Ac 6d": 2, "La 4f": 1, "La 5d": 1, "the rest": 3}, "shares_within_0.3_eV_of_the_conduction_band_bottom_percent": {"Ac 6d": 49, "La 5d": 21, "Te 5p": 6, "La 4f": 1, "Ac 5f": 1, "the rest": 21}, "shares_of_the_highest_filled_state_percent": {"Te 5p": 89, "Ac 5f": 8, "La 4f": 2, "the rest": 1}, "shares_of_the_lowest_empty_state_percent": {"Ac 6d": 49, "La 5d": 24, "Te 5p": 5, "the rest": 22}}, "ground_state": {"method": "r²SCAN+rVV10", "program": "our DFT code", "energy_above_hull_meV_per_atom": 2, "magnetic_order": "none"}, "notes_on_the_results": {"notes": ["Part of La 5d lies far down, among the s bands, which pull its lower mark down to −7.8 eV, and can pull its centre too, which comes out at −1.75 eV, so neither is given as a value.", "Part of Ac 6d lies far down, among the s bands, which pull its lower mark down to −9.6 eV, and can pull its centre too, which comes out at −2.23 eV, so neither is given as a value.", "The highest energy at which Cs 5p holds most of the states is −7.74 eV, and the next band begins 5.30 eV above that."]}, "run_times": {"this_property": ["Our DFT code, r²SCAN+rVV10 single point with density of states (16 atoms, 4×4×4 k-mesh, 7×7×7 k-mesh for the density of states): 2.6 min on 16 vCPUs (Intel Xeon)."]}}